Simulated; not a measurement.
{"material": "amorphous Al₅₆Si₃₀La₁₄ oxide", "family": "amorphous high-κ oxides", "design": {"base": "Al", "second": "Si", "second_percent": 30, "third": "La", "third_percent": 14, "fourth": null, "fourth_percent": 0, "nitrogen": 0}, "nominal_atomic_percent": {"Al": 21.13, "La": 5.28, "O": 62.26, "Si": 11.32}, "method": "One cell of this glass, which learned potentials quenched from the melt and DFT then relaxed. One cell's values scatter about the glass's. Springs kept the hot anions from pairing. So fast a quench leaves more disorder than a real glass has, and the composition may really crystallise or unmix. VASP then calculated the cells in r²SCAN+rVV10 at one k-point, without spin. A cell counts as relaxed if no force is over 0.15 eV/Å. A learned potential proposes how the ions follow a strain or a field, and directions in which it slides are pinned. That can leave one cell's modulus a fifth too high. The moduli are Voigt's averages, an upper bound. Neighbours are counted within 1.32 times the cation's usual distance to its three nearest anions, and their means are over the cations. The mean bond length averages each kind of bond's median. The formation energy is from the elements' crystals and molecules, whose runs had their own cutoff and k-meshes, with no correction. ε∞ and the Born charges are plain r²SCAN's. The spectrum is VASP's r²SCAN+U, with a U of 3 eV on La's 4f shell, in Dudarev's form. It is of independent electrons on a 2×2×2 mesh, with the empty bands raised by HSE06's shift from r²SCAN+U's levels. Tauc's line is fitted where α is 30,000 to 200,000 per cm, and no gap is given where it ends well below the cells' lowest transitions. The index is at 633 nm, from ε∞ in a finite field, with that spectrum's dispersion.", "check_against_measurements": {"summary": "Against measurements on dense films and bulk glasses of oxides and oxynitrides, this method's mean error, and its root-mean-square error in a change, were: density 1% low and 5% (45 cases); Young's modulus 18% low and 21% (29 cases); index 1% high and 3% (34 cases); dielectric constant κ 3% low and 37% (76 cases); Tauc gap 13% low and 23% (31 cases, and 1 with no value). Over amorphous materials of all sorts, they were 1% high and 2% for 50 bond lengths, and 1% high and 13% for 53 coordination numbers. No formation energy or thermal conductivity was compared. Those cases had no U on La, so the Tauc gap and the index with it haven't been compared with measurements.", "properties": {"density": {"bar": "met", "least_change_taken_as_resolved": "12%"}, "Young's modulus": {"bar": "missed, with an error in a change of 21% (23% among films), against a bar of 11% and 64% for predicting no change", "least_change_taken_as_resolved": "26%"}, "refractive index": {"bar": "missed, with an error in a change of 4.1% among films, against a bar of 3.5% and 19% for predicting no change", "least_change_taken_as_resolved": "7%"}, "dielectric constant κ": {"bar": "missed, with an error in a change of 37% (45% among films), against a bar of 15% and 90% for predicting no change", "least_change_taken_as_resolved": "57%"}, "Tauc gap": {"bar": "missed, with an error in a change of 23%, against a bar of 9% and 39% for predicting no change", "least_change_taken_as_resolved": "26%"}, "mean bond length": {"bar": "missed, with an error in a change of 2.7% among films, against a bar of 2% and 22% for predicting no change", "least_change_taken_as_resolved": "4%"}, "mean coordination number": {"bar": "missed, with an error in a change of 13% (15% among films), against a bar of 10% and 69% for predicting no change", "least_change_taken_as_resolved": "17%"}}}, "atoms_in_the_cell": {"Al": 21, "La": 5, "O": 63, "Si": 12}, "density_g_per_cm3": 3.31, "youngs_modulus_gpa": 95.7, "mean_coordination": 4.605, "mean_bond_length_angstrom": 1.905, "formation_energy_ev_per_atom": -3.197, "static_dielectric_constant": 8.799, "refractive_index": 1.652, "tauc_gap_ev": 6.244, "bulk_modulus_gpa": 73.177, "shear_modulus_gpa": 37.323, "electronic_dielectric_constant": 2.688, "hse06_gap_between_levels_at_gamma_ev": 5.467, "failures": [], "structure_from_the_learned_potential": {"cubic_cell_side_angstrom": 10.944, "positions_angstrom": {"Al": [[1.132, 8.292, 10.474], [10.314, 8.853, 7.874], [3.283, 9.156, 1.222], [5.007, 9.097, 3.719], [7.682, 0.894, 0.897], [6.253, 7.974, 1.522], [3.994, 8.632, 6.242], [2.964, 9.774, 8.682], [0.718, 5.107, 10.829], [1.591, 0.45, 2.659], [6.596, 10.28, 6.337], [0.066, 5.766, 4.059], [2.656, 0.572, 5.866], [9.215, 3.244, 4.708], [2.218, 7.083, 8.551], [8.127, 9.756, 10.311], [7.238, 3.255, 9.941], [4.034, 4.137, 3.092], [0.644, 0.882, 8.141], [2.955, 0.66, 10.623], [0.028, 5.73, 7.265]], "La": [[2.627, 3.772, 6.514], [10.325, 10.743, 5.105], [8.212, 6.659, 9.722], [6.328, 5.827, 4.275], [8.89, 4.4, 1.628]], "O": [[2.62, 10.853, 1.311], [7.818, 10.704, 5.079], [2.348, 3.893, 3.614], [10.831, 10.478, 7.308], [1.839, 0.222, 9.288], [6.252, 7.975, 3.336], [0.072, 10.47, 2.599], [3.959, 1.716, 5.707], [1.74, 5.999, 7.306], [3.91, 5.987, 3.326], [9.016, 1.675, 3.867], [2.418, 7.944, 2.126], [5.892, 2.273, 9.505], [1.501, 1.604, 6.744], [8.45, 7.271, 4.458], [7.653, 6.416, 6.539], [7.105, 0.524, 2.488], [9.25, 2.643, 6.327], [10.807, 8.764, 0.54], [8.368, 3.698, 8.685], [4.329, 2.287, 3.081], [4.341, 10.92, 9.548], [5.258, 6.808, 0.723], [3.604, 3.467, 8.368], [6.443, 1.859, 4.726], [10.843, 4.101, 7.66], [2.768, 9.008, 10.478], [9.065, 8.909, 2.566], [6.944, 8.802, 7.163], [3.329, 2.281, 10.864], [8.028, 2.507, 0.434], [4.866, 9.336, 1.923], [7.759, 6.579, 1.96], [5.192, 9.86, 5.314], [10.158, 6.447, 2.728], [0.91, 1.997, 2.342], [10.213, 5.929, 5.634], [7.342, 8.502, 0.232], [6.929, 0.13, 10.323], [6.223, 6.712, 8.677], [10.239, 1.804, 8.699], [5.144, 7.172, 6.168], [6.809, 4.786, 10.77], [1.003, 8.504, 8.676], [1.857, 0.147, 4.368], [9.078, 10.691, 0.644], [3.052, 10.129, 6.865], [8.134, 4.344, 3.933], [1.623, 3.974, 9.924], [9.927, 5.376, 10.721], [5.44, 4.485, 2.018], [0.706, 4.513, 1.579], [1.547, 6.598, 10.203], [6.246, 0.361, 7.693], [10.789, 3.937, 3.92], [1.544, 6.558, 4.293], [3.531, 8.127, 8.022], [9.747, 8.615, 6.112], [4.092, 4.746, 10.642], [9.087, 9.054, 9.112], [9.849, 6.95, 7.805], [4.795, 3.982, 4.855], [3.49, 8.335, 4.448]], "Si": [[5.798, 0.716, 9.178], [5.364, 5.224, 0.562], [10.059, 9.72, 1.567], [7.542, 0.949, 3.971], [3.186, 3.584, 9.933], [1.058, 3.499, 2.776], [2.799, 7.141, 3.488], [9.622, 3.043, 7.88], [9.067, 7.123, 6.01], [4.909, 2.344, 4.561], [8.836, 7.353, 2.9], [6.385, 7.296, 7.226]]}}, "structure_relaxed_by_dft": {"cubic_cell_side_angstrom": 10.935, "positions_angstrom": {"Al": [[1.135, 8.284, 10.46], [10.316, 8.847, 7.86], [3.295, 9.146, 1.209], [5.013, 9.103, 3.71], [7.658, 0.888, 0.891], [6.261, 7.973, 1.519], [3.996, 8.634, 6.231], [2.968, 9.759, 8.672], [0.71, 5.113, 10.834], [1.601, 0.457, 2.651], [6.602, 10.267, 6.329], [0.069, 5.755, 4.047], [2.651, 0.569, 5.865], [9.204, 3.24, 4.702], [2.229, 7.068, 8.535], [8.122, 9.752, 10.286], [7.226, 3.259, 9.93], [4.028, 4.142, 3.105], [0.641, 0.878, 8.134], [2.951, 0.65, 10.612], [0.032, 5.712, 7.257]], "La": [[2.636, 3.758, 6.524], [10.324, 10.701, 5.075], [8.2, 6.651, 9.711], [6.317, 5.83, 4.28], [8.848, 4.396, 1.634]], "O": [[2.62, 10.834, 1.304], [7.823, 10.688, 5.074], [2.337, 3.905, 3.633], [10.84, 10.464, 7.284], [1.829, 0.211, 9.281], [6.256, 7.979, 3.331], [0.076, 10.48, 2.58], [3.959, 1.699, 5.701], [1.744, 5.983, 7.293], [3.89, 5.985, 3.339], [9.009, 1.679, 3.849], [2.42, 7.942, 2.112], [5.883, 2.279, 9.488], [1.513, 1.609, 6.756], [8.434, 7.267, 4.466], [7.648, 6.4, 6.545], [7.094, 0.509, 2.485], [9.24, 2.64, 6.319], [10.798, 8.758, 0.533], [8.356, 3.701, 8.675], [4.315, 2.293, 3.079], [4.334, 10.914, 9.527], [5.252, 6.816, 0.727], [3.603, 3.48, 8.388], [6.44, 1.849, 4.719], [10.842, 4.086, 7.662], [2.772, 8.997, 10.458], [9.066, 8.912, 2.575], [6.933, 8.788, 7.165], [3.332, 2.267, 10.861], [8.007, 2.503, 0.431], [4.873, 9.338, 1.915], [7.745, 6.584, 1.956], [5.202, 9.851, 5.308], [10.141, 6.445, 2.73], [0.932, 2.006, 2.316], [10.207, 5.904, 5.627], [7.35, 8.5, 0.227], [6.918, 0.129, 10.304], [6.199, 6.681, 8.672], [10.219, 1.789, 8.695], [5.141, 7.171, 6.152], [6.803, 4.787, 10.77], [1.013, 8.488, 8.658], [1.847, 0.16, 4.365], [9.058, 10.684, 0.642], [3.052, 10.118, 6.858], [8.122, 4.343, 3.929], [1.607, 3.958, 9.951], [9.909, 5.372, 10.722], [5.447, 4.495, 2.04], [0.722, 4.549, 1.596], [1.544, 6.587, 10.186], [6.247, 0.363, 7.676], [10.768, 3.925, 3.908], [1.516, 6.605, 4.293], [3.539, 8.113, 8.008], [9.754, 8.594, 6.105], [4.074, 4.742, 10.673], [9.093, 9.052, 9.097], [9.844, 6.935, 7.798], [4.792, 3.973, 4.858], [3.492, 8.345, 4.438]], "Si": [[5.792, 0.719, 9.16], [5.361, 5.229, 0.579], [10.049, 9.72, 1.559], [7.542, 0.942, 3.965], [3.176, 3.583, 9.949], [1.058, 3.504, 2.774], [2.789, 7.151, 3.487], [9.611, 3.034, 7.875], [9.063, 7.102, 6.011], [4.905, 2.336, 4.56], [8.822, 7.353, 2.906], [6.372, 7.279, 7.224]]}}, "run_times": ["melt and quench on the learned potential PET-MAD-S 1.6, 6 runs (98 to 101 atoms): 3,448 to 4,534 s each on 4 vCPUs (AMD EPYC, Intel Xeon).", "r²SCAN+rVV10 relaxation in VASP, 6 runs (98 to 101 atoms): 207 to 1,031 s each on 16 vCPUs (AMD EPYC, Intel Xeon).", "r²SCAN response to a field in VASP, 4 runs (98 to 101 atoms): 802 to 1,824 s each on 16 vCPUs (AMD EPYC, Intel Xeon).", "r²SCAN+rVV10 force constants in VASP, 4 runs (98 to 101 atoms): 414 to 833 s each on 16 vCPUs (AMD EPYC, Intel Xeon).", "r²SCAN+rVV10 elastic constants in VASP, 6 runs (98 to 101 atoms): 696 to 1,156 s each on 16 vCPUs (AMD EPYC, Intel Xeon).", "HSE06 levels in VASP, 4 runs (98 to 101 atoms): 140 to 191 s each on 16 vCPUs (AMD EPYC, Intel Xeon).", "r²SCAN+U levels in VASP, 4 runs (98 to 101 atoms): 108 to 219 s each on 4 vCPUs (AMD EPYC, Intel Xeon).", "r²SCAN+U optical spectrum in VASP, 4 runs (98 to 101 atoms): 531 to 874 s each on 16 vCPUs (Intel Xeon)."]}